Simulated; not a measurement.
{"formula": "Ba2Cu3O4Cl2", "space_group": "I4/mmm", "property": "sound speeds, the Debye temperature, and rough estimates of the thermal conductivity", "method": {"name": "Christoffel's equation for sound, starting from the crystal as relaxed in PBE", "program": "dft", "in_general": "The elastic constants, from strained cells in the ground state's own method, give the speeds and the Debye temperature. Cahill's model gives the conductivity of a glass, and Slack's formula a rough one for the crystal, with no scattering calculated and the anharmonicity guessed from Poisson's ratio. In our test on 51 measured crystals, with r²SCAN's elastic constants, Slack's was typically off by a factor of 2.6, either way. The ground state's own program gives the stresses. Our own scripts fit the elastic constants to them, and apply the published formulas.", "caveats": ["The ground state's runs didn't search the filling of the open d or f shell, so a state of lower energy, perhaps with a gap, may have been missed."]}, "values": {"longitudinal_sound_speed_of_a_polycrystal_in_km/s": null, "shear_sound_speed_of_a_polycrystal_in_km/s": null, "Debye_mean_of_the_sound_speeds_in_km/s": null, "highest_sound_speed_in_any_direction_in_km/s": null, "lowest_sound_speed_in_any_direction_in_km/s": null, "acoustic_impedance_of_a_polycrystal_in_MRayl": null, "Debye_temperature_from_the_elastic_constants_in_K": null, "least_lattice_thermal_conductivity_at_300_K_by_Cahill's_model_in_W/(m_K)": null, "lattice_thermal_conductivity_at_300_K_by_Slack's_formula_in_W/(m_K)": null}, "structure": {"cell": {"a": 5.542, "c": 14.446}, "sites": [["Ba", "4e", 0, 0, 0.3625], ["Cu", "2a", 0, 0, 0], ["Cu", "4c", 0, 0.5, 0], ["O", "8h", 0.246, 0.246, 0], ["Cl", "4d", 0, 0.5, 0.25]], "relaxed_in": "PBE", "starting_structure": "a measured one from the Crystallography Open Database"}, "notes_on_the_results": {"notes": ["Sound, from the elastic constants by the DFT code's PBE: not settled. A strained cell lies 0.5 meV per atom lower than it would if its stress were linear in the strain, so the stresses give no reliable elastic constants. That can happen where a strain lets an open shell's orbitals or spins settle into another state, or where the crystal is near an instability."]}, "run_times": {"this_calculation": ["PBE relaxation in a fixed cell for the elastic constants, 5 runs (11 atoms, 12×12×12 k-mesh, spin-polarised): from 2.2 min to 6.3 min (both of those: 5 steps) on 16 vCPUs, summing to 22 min."]}}